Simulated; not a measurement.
{"formula": "Na2CeSn3Se6", "space_group": "C2/m", "property": "orbital make-up of the electronic states", "method": {"name": "r²SCAN+rVV10, with Löwdin's projections of the states", "program": "our DFT code", "known_error": "In our tests on 61 crystals, our DFT code and VASP agreed within 0.05 eV on a centre and 1 point on a share nine times in ten, but another choice of orbitals often changes a share by 10 to 60% of itself, and typically moves a centre by 0.1 eV, or by 0.3 for an early metal's d and 0.7 for a metal's p."}, "notes": ["Our DFT code projects the states on free atoms' orbitals, made orthogonal by Löwdin's method, and our own script averages over energy, so counts and shares are approximate.", "A shell's centre is the mean energy of the middle 80% of its filled states, over all its element's atoms, and its marks are the means around their 10% and 90% points. Its count includes its share of the bonds, so a formally empty shell has one too.", "Energies are from the valence-band top, and states are counted down to −12 eV, or −17 for Ce 5d, Sn 5s, Sn 5p and Se 4p. A shell may have gaps between its marks, so its centre is a mean and needn't be a level. Weight in a distant band can pull a mark far out, and the centre too.", "The shares of the highest filled and the lowest empty state are means over any states that are degenerate with them. Those within 0.3 eV can differ, since a flatter band nearby can outweigh that state.", "The rest of the states lies in shells that aren't named, such as most elements' outer s, or in no orbital, as between the atoms. Most metals' empty p shells aren't projected on, so their neighbours' counts and shares take in part of that weight.", "The d shell of Ce is wide enough to take in part of the neighbours' states, so its weight in the filled states can be too high.", "These states are calculated without spin–orbit coupling, which would split Ce 4f, Se 4p and Sn 5p.", "The remaining notes are on the crystal's structure and ground state.", "r²SCAN leaves the 4f electron of trivalent Ce at the Fermi level, which can make an insulator a metal. A partly filled 4f shell has several states in r²SCAN, and a calculation can end in one that is up to 0.1 eV per atom above the lowest."], "caution": "The crystal's structure or ground state is in some doubt; see the notes after the results.", "structure": {"cell": {"a": 7.244, "b": 12.506, "c": 7.42, "beta": 108.53}, "sites": [["Na", "4g", 0, 0.3322, 0], ["Ce", "2a", 0, 0, 0], ["Sn", "2d", 0, 0.5, 0.5], ["Sn", "4h", 0, 0.1645, 0.5], ["Se", "4i", 0.2329, 0, 0.744], ["Se", "8j", 0.2397, 0.1574, 0.2414]], "relaxed_in": "r²SCAN+rVV10", "starting_structure": "a calculated one from the Alexandria database"}, "values": {"filled_shells": {"Ce 5d": {"electrons_per_atom": 2.1, "centre_eV": null, "lower_mark_eV": null, "upper_mark_eV": -0.7}, "Ce 4f": {"electrons_per_atom": 1.1, "centre_eV": -0.97, "lower_mark_eV": -2.4, "upper_mark_eV": -0.2}, "Sn 5s": {"electrons_per_atom": 1.9, "centre_eV": -5.55, "lower_mark_eV": -8.2, "upper_mark_eV": -0.5}, "Sn 5p": {"electrons_per_atom": 1.7, "centre_eV": null, "lower_mark_eV": null, "upper_mark_eV": -2.2}, "Se 4p": {"electrons_per_atom": 4.6, "centre_eV": -2.54, "lower_mark_eV": -4.8, "upper_mark_eV": -1.0}}, "shares_within_0.3_eV_of_the_valence_band_top_percent": {"Se 4p": 46, "Ce 4f": 25, "Sn 5s": 21, "Ce 5d": 3, "Sn 5p": 2, "the rest": 3}, "shares_within_0.3_eV_of_the_conduction_band_bottom_percent": {"Ce 4f": 95, "Se 4p": 3, "Sn 5p": 1, "the rest": 1}, "shares_of_the_highest_filled_state_percent": {"Ce 4f": 47, "Se 4p": 34, "Sn 5s": 17, "the rest": 2}, "shares_of_the_lowest_empty_state_percent": {"Ce 4f": 99, "Sn 5p": 1, "the rest": 1}}, "ground_state": {"method": "r²SCAN+rVV10", "program": "our DFT code", "energy_above_hull_meV_per_atom": 45, "magnetic_order": "none"}, "notes_on_the_results": {"notes": ["Part of Ce 5d lies far down, among the s bands, which pull its lower mark down to −12.1 eV, and can pull its centre too, which comes out at −3.63 eV, so neither is given as a value.", "Part of Sn 5p lies far down, among the s bands, which pull its lower mark down to −12.3 eV, and can pull its centre too, which comes out at −4.24 eV, so neither is given as a value.", "The remaining notes are on the crystal's structure and ground state.", "In r²SCAN+rVV10, a gap as narrow as this crystal's is often half the real one, or less.", "Its Ce comes out tetravalent, with no moment, which is doubtful in a compound without N, O, F or Cl: in our tests Ce was trivalent in all 30 such compounds that had a gap and a measured structure, though most of their formulas ask for that. So the real crystal, if it exists, may have moments on Ce, and then a narrower gap or none, whatever the method's usual error."]}, "run_times": {"this_property": ["Our DFT code, r²SCAN+rVV10 single point with density of states (12 atoms, 100 k-points, 648-point k-mesh for the density of states): 66 s on 16 vCPUs (Intel Xeon)."]}}